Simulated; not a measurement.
{"formula": "TbWC2", "space_group": "Pnma", "property": "surface energy and work function", "of": {"face": "(1 0 0)", "termination": "C, with C at 0.70 Å and TbW at 1.43 Å beneath it as cut"}, "method": {"name": "r²SCAN on a slab", "program": "our DFT code", "known_error": "In our r²SCAN tests, work functions were 0.2 eV too low on average and up to 0.7 (37 faces of 16 crystals), and five elements' mean surface energies within 21% of measurement; compounds' are untested."}, "notes": ["The surface stress is rough: in our test on one face of a metal, it went from 0.8 to 1.9 N/m with the mesh and the thickness.", "The cut isn't flat, but goes round some atoms.", "The cut breaks 27.3 Tb–C (2.47 to 2.63 Å), 27.3 Tb–W (3.24 to 3.39 Å), 5.5 Tb–Tb (3.76 Å) and 5.5 W–C (2.12 Å) bonds per nm², for the two new faces together.", "The slab is bare and stoichiometric. A learned potential (PET-OMat) chose its cut and starting positions, from which r²SCAN relaxed it. A reconstruction may have been missed, and no other thickness was tried.", "The values leave out spin–orbit coupling.", "The remaining notes are on the crystal's structure and ground state.", "Tb is calculated as trivalent, with its 4f electrons held in the core, so their moment and levels are left out. Its PAW file is pslibrary's, regenerated with an added f projector that was set by agreement with VASP.", "The ground state's values with spin–orbit coupling are our DFT code's without it, plus the changes that VASP finds in r²SCAN, since our DFT code can't add it with our PAW files that hold 4f electrons in the core."], "caution": "Some of these results are doubtful; see the notes after them.", "values": {"surface_energy_J_per_m2": 2.4, "work_function_eV": 4.09, "tensile_surface_stress_averaged_over_directions_N_per_m": -4.1, "outer_atoms_move_out_from_slab_middle_A": {"C": -1.74}}, "structure": {"cell": {"a": 5.732, "b": 3.391, "c": 10.786}, "sites": [["Tb", "4c", 0.0865, 0.25, 0.1371], ["W", "4c", 0.4036, 0.25, 0.8888], ["C", "4c", 0.1596, 0.25, 0.7527], ["C", "4c", 0.2188, 0.25, 0.4819]], "relaxed_in": "r²SCAN", "starting_structure": "a calculated one from the Materials Project", "slab": {"atoms": 32, "thickness_A": 11.5, "surface_cell": {"a": 3.39, "b": 10.79, "gamma": 90.0}}}, "ground_state": {"method": "r²SCAN", "program": "our DFT code", "energy_above_hull_meV_per_atom": 5, "magnetic_order_without_4f_moments": "none"}, "notes_on_the_results": {"notes": ["Relaxing forms new C–C bonds of 1.35 Å.", "It moves C atoms by up to 1.8 Å, so the values are of a face that has rearranged, and may no longer end as it was cut."]}, "run_times": {"this_property": ["The learned potential PET-OMat, first guess at the structure, which DFT may not use (16 atoms): 14 s on 4 vCPUs (AMD EPYC).", "The learned potential PET-OMat, screening and relaxations of candidate slabs, 3 runs (at most 112 atoms): from 28 s (1 face) to 4.3 min (14 faces) on 16 vCPUs, summing to 6.1 min.", "Our DFT code, r²SCAN relaxation in a fixed cell, 3 runs (cell with vacuum): from 8 s (16 atoms, 77 k-points, 7 steps) to 41 s (48 atoms, 33 k-points, 7 steps) on 16 vCPUs, summing to 83 s.", "Our DFT code, r²SCAN single point, 6 runs: from 10 s (16 atoms, 1,120 k-points) to 1.8 min (32 atoms, 96 k-points, cell with vacuum) on 16 vCPUs, summing to 4.0 min.", "Together these used 3.1 vCPU-hours.", "These runs were for 3 cuts of its faces together."]}}